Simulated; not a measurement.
{"property": "migration barrier of a dopant or an impurity", "host": "GaP", "host_structure": "zinc-blende", "guest": "O", "defect": "interstitial O", "charge": 0, "unpaired_electrons": 0, "choice_of_charge": "A rough first look in r²SCAN tried the charges +2, 0 and −2, and set aside +2, for which it had no lowest form that held its carriers. This one was taken as the lowest of the rest over part of the gap. It needn't be the stable one at a given Fermi level.", "definition": "The highest point of the lowest path that was found on which the guest can travel without end in at least one direction, counted from the defect's lowest form (a form is a relaxed local minimum), at a fixed charge and spin. As for diffusion in equilibrium, the path needn't pass through that form, though a guest that starts there has to get out of it first. The guest may take a host atom's site while that atom stays beside it (within 3.3 Å for the lowest form, unless the path has a lower one, and about 4.7 Å on the way, or 0.3 Å more in the larger cell). It leaves out the energy to form the defect, and any trapping at others.", "method": "Plane-wave PAW DFT in our DFT code, on the host's r²SCAN lattice, with the supercell fixed and all atoms free. Forms were relaxed from many starts and joined by climbing-image elastic bands, in r²SCAN at 420 eV, in 64 sites with 2×2×2 k-points. The search then went on from its low forms and hops in 216 sites with one mean-value k-point. In all it took 70 relaxations and 56 bands in r²SCAN. r²SCAN's barrier is from single points on the deciding structures, at 520 eV with 2×2×2 k-points. HSE06's adds to each of those the change from r²SCAN to HSE06 in the 64-site cell, where both relaxed the forms and the bands. HSE06 had no search of its own. The barrier has no spin polarisation. Single points at 420 eV, with the searches' k-points, then tested the lowest form and the highest saddle against r²SCAN's triplet and, if that lay under 2.5 eV above, against a start with opposite spins. Warnings about magnetism can come from those. There is no zero-point, thermal, spin–orbit or added dispersion term.", "known_errors": "Against measured barriers of interstitials, r²SCAN missed 13 in covalent semiconductors, mostly silicon, by 0.11 eV on average (at worst 0.75 too low); 5 of H, Li and He in TiO₂, SnO₂ and In₂O₃ by 0.42 eV on average (at worst 1.15 too low); and 10 loosely measured ones, most in nitrides, by 0.43 eV on average (at worst 1.15 too low). HSE06 did about as well. None was of a halogen or in HfO₂, ZrO₂ or Al₂O₃, and a measured barrier can include trapping or be along a harder direction. The search can miss a lower form or path. A second one, with other random starts and twice the effort, moved 3 of 97 barriers by over 0.1 eV. VASP, on the same structures, came within 0.02 eV of 18 r²SCAN barriers of closed-shell defects in hosts with a gap, on average, and 0.11 at worst.", "migration_barrier_eV": {"r2SCAN": 2.33, "HSE06": 2.51}, "r2SCAN_barrier_is_for_travel": "in all three dimensions", "directions": {"about": "These are r²SCAN's as relaxed, and those by extent count from form A. Directions and planes are in the conventional cell, and stand for their equivalents, which together may span more dimensions than one path does. All but the lowest had a lighter search, and so are upper bounds.", "r2SCAN_barriers_by_extent_of_travel_eV": {"in all three dimensions": 2.21}}, "path": {"about": "Structures and energies here are r²SCAN's as relaxed, before the final single points, and energies count from form A. A letter stands for all of a form's copies by symmetry, and a hop may be taken either way. Up to five of the lowest forms are listed, with those on the path. Other atoms than those named may lie well off their sites. A hop's end can differ from its form's energy, since with few k-points the copies do, and since nearly alike structures count as one form.", "forms": {"A": {"r2SCAN_energy_eV": 0.0, "is": "O between the sites. Nearest to the guest are 1 P at 1.58 Å and 1 Ga at 1.82 Å."}, "B": {"r2SCAN_energy_eV": -0.07, "is": "O between the sites. Nearest to the guest are 1 P at 1.57 Å and 1 Ga at 1.82 Å."}, "C": {"r2SCAN_energy_eV": 2.47, "is": "O between the sites, with a displaced P atom 2.5 Å from it. Nearest to the guest are 2 Ga at 1.79 to 1.86 Å."}}, "hops": [{"hop": 1, "between": ["B", "B"], "largest_moves": "O by 1.4 Å", "r2SCAN_energies_along_it_eV": [0.01, 0.01, 0.41, 1.19, 0.08, -0.07]}, {"hop": 2, "between": ["B", "B"], "largest_moves": "O by 1.5 Å", "r2SCAN_energies_along_it_eV": [-0.07, 0.44, 2.21, 0.94, 0.12, -0.07], "is_the_highest": true}, {"hop": 3, "between": ["B", "B"], "largest_moves": "O by 1.0 Å", "r2SCAN_energies_along_it_eV": [-0.07, -0.07, -0.06, -0.07, -0.07]}], "a_sequence_of_hops_that_repeats": [1, 2, 3], "at_the_highest_saddle": "Nearest to the guest are 1 Ga at 1.80 Å and 2 P at 2.05 Å."}, "r2SCAN_as_relaxed_by_sites_in_the_supercell_eV": {"64": 2.31, "216": 2.28, "64, for the larger cell's form and saddle": 2.31}, "structures": {"about": "The cells are the host's r²SCAN ones. The atoms are those within 4.5 Å of the guest, in Å from it, as r²SCAN relaxed them. The saddle needn't lie beside the lowest form.", "space_group": "F-43m (216)", "conventional_cell_ang": [[5.451, 0.0, 0.0], [0.0, 5.451, 0.0], [0.0, 0.0, 5.451]], "supercell_ang": [[0.0, -16.353, 0.0], [-16.353, 0.0, 0.0], [0.0, 0.0, -16.353]], "lowest_form": ["O 0.00 0.00 0.00", "P 1.27 -0.69 0.63", "Ga -0.56 1.19 -1.26", "Ga -0.20 -1.98 1.90", "P -1.74 2.42 0.33", "P -1.73 -0.41 -2.48", "Ga 2.53 0.90 1.79", "Ga 2.52 -1.86 -0.98", "P -1.60 -0.46 3.07", "P 1.10 2.33 -2.41", "Ga -2.96 0.92 1.69", "P -1.60 -3.15 0.38", "Ga -2.96 -1.77 -0.99", "P 1.09 2.28 3.07", "Ga -0.28 3.66 1.70", "P 1.09 -3.14 -2.35", "Ga -0.27 -1.78 -3.73", "P -4.35 -0.43 0.36", "P 3.82 2.28 0.37"], "highest_saddle": ["O 0.00 0.00 0.00", "Ga 0.01 -1.80 0.01", "P 1.45 0.16 -1.44", "P -1.44 0.16 1.45", "Ga 0.03 1.44 -2.76", "Ga -2.76 1.44 0.03", "Ga 2.77 1.44 -0.03", "Ga -0.03 1.44 2.77", "P -1.36 2.75 -1.36", "P 1.37 2.75 1.37", "P -1.43 -2.82 -1.43", "P 1.44 -2.82 1.44", "Ga -2.72 -1.29 -2.72", "Ga 2.73 -1.29 2.73", "Ga -2.73 -1.32 2.74", "Ga 2.74 -1.32 -2.73", "Ga 0.00 4.12 0.00", "P -1.34 0.05 -4.08", "P -4.08 0.05 -1.34", "P 1.35 0.05 4.09", "P 4.09 0.05 1.35"]}, "warnings_in_any_run_including_those_set_aside": {"cutoff_below_recommended": "The cutoff of 420 eV is below the recommended 500 eV.", "lost_moment": "An atom or the cell lost its initial magnetic moment.", "barrier_in_doubt": "The path is highest at an end point, so it has no barrier, to the accuracy of force_tolerance.", "neb_end_point": "The first end point is at least 0.074 eV higher than another geometry on the same side of the energy maximum, so the barrier from this end point is underestimated."}, "run_times": ["a first look at one charge, with several r²SCAN relaxations side by side, in our DFT code (65 atoms): 637 s on 16 vCPUs (AMD EPYC).", "a stretch of the search, which is many r²SCAN relaxations and elastic bands, in our DFT code, 4 runs (65 to 217 atoms): 5,064 to 7,103 s each on 16 vCPUs (AMD EPYC).", "r²SCAN single point, in our DFT code, 2 runs (65 atoms): 42 s each on 16 vCPUs (AMD EPYC).", "r²SCAN single point, at the higher cutoff and on the finer mesh, in our DFT code, 4 runs (217 atoms): 289 to 336 s each on 16 vCPUs (AMD EPYC).", "relaxations in r²SCAN and then in HSE06, in our DFT code, 2 runs (65 atoms): 151 to 173 s each on 16 vCPUs (AMD EPYC).", "elastic bands in r²SCAN and then in HSE06, with their ends' relaxations, in our DFT code, 2 runs (65 atoms): 1,066 to 1,095 s each on 16 vCPUs (AMD EPYC).", "HSE06 single point, in our DFT code (65 atoms): 151 s on 16 vCPUs (AMD EPYC).", "r²SCAN single points that test a closed shell against spin-polarised states, in our DFT code (217 atoms): 532 s on 16 vCPUs (AMD EPYC).", "r²SCAN and HSE06 single points that test a closed shell against spin-polarised states, in our DFT code, 2 runs (65 atoms): 929 to 1,073 s each on 16 vCPUs (AMD EPYC)."]}